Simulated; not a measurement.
{"formula": "GaAlP2", "space_group": "R3m", "property": "point defect", "of": {"defect": "interstitial P"}, "method": {"name": "HSE06 supercell at one k-point, with the atoms held where r²SCAN left them after a search in PBEsol, and corrected for its size", "program": "VASP 6.6.1, with our DFT code for the band gap and the permittivities, and pydefect 0.10.1 for the correction", "known_error": "This sort of defect wasn't checked systematically, but donors' levels deeper than 0.1 eV were 0.3 eV from measured ones on average, and anion vacancies' 0.5 eV."}, "notes": ["Charges from +3 to −3 were calculated, in a supercell of 48 atoms whose images lie 10.2 Å apart. There, at one mean-value k-point, away from Γ, VASP relaxed 23 defect structures with PBEsol, and then, with r²SCAN, the best at each charge that the defect held. A relaxation stops, often at its first step in the second functional, once it is predicted to gain under 4 meV more in the first or 8 meV in the second, and that gain is counted. One that runs out of steps may have up to 50 meV left. The size correction (after Kumagai and Oba) uses a static permittivity of 10.4 to 10.5 by axis.", "VASP then ran HSE06 on six of the defect's structures and on the perfect cell, with the atoms held. Those are the states that were stable in r²SCAN or might become so, and the hybrid hasn't tested any other charge. The valence-band top is the perfect cell's highest level, moved by r²SCAN's step from its k-point to the true top, and the gap of 2.3 eV is HSE06's by our DFT code.", "Each charge's spin was chosen in PBEsol, at a k-point that splits degenerate levels, so a higher one may be the true one. Only its likeliest places were calculated, so a lower one may have been missed. Only the nearest neighbours are listed, so longer bonds may be left out.", "The remaining notes are on the crystal's structure and ground state.", "The gap in r²SCAN is typically 20 to 30% too narrow, by our tests."], "caution": "Some of these results are doubtful; see the notes after them.", "values": {"host_band_gap_eV": 2.26, "stable_charges": [1, 0, -1], "transition_levels": [{"charges": "+1/0", "above_valence_band_eV": 0.91, "below_conduction_band_eV": 1.35}, {"charges": "0/-1", "above_valence_band_eV": 1.11, "below_conduction_band_eV": 1.16}]}, "structure": {"cell": {"a": 3.866, "c": 18.936}, "sites": [["Ga", "3a", 0, 0, 0], ["Al", "3a", 0, 0, 0.4997], ["P", "3a", 0, 0, 0.125], ["P", "3a", 0, 0, 0.6249]], "relaxed_in": "r²SCAN", "starting_structure": "a guess, made by putting other elements into another crystal's structure, and relaxing or resizing it with learned potentials"}, "ground_state": {"method": "r²SCAN", "program": "our DFT code", "energy_above_hull_meV_per_atom": 3, "magnetic_order": "none"}, "notes_on_the_results": {"notes": ["As the Fermi level rises through the gap, the defect's charge goes from +1 to 0, then −1. (+1/0) lies 0.91 eV above the valence-band top and 1.35 eV below the conduction-band bottom. (0/−1) lies 1.11 eV above the valence-band top and 1.16 eV below the conduction-band bottom.", "Counting from the valence-band top, the study from r²SCAN's energies, in the same gap, has (+2/+1) at 0.07 eV; (+1/0) at 0.79 eV; (0/−1) at 1.12 eV.", "At a charge of −1, it has 1 P at 2.16 Å, 1 Ga at 2.24 Å and 2 Al at 2.38 Å, and one P atom has moved 1.1 Å away from it. At a charge of 0, with one unpaired electron and 68% of the atoms' spin on two P, it has 1 P at 2.10 Å, 1 Ga at 2.27 Å and 2 Al at 2.46 Å, and one P atom has moved 1.1 Å away from it. At a charge of +1, it has 2 P at 2.17 to 2.24 Å and 1 Al at 2.22 Å, and one Al atom has moved 0.9 Å away from it.", "The charge 0 is stable by only 0.10 eV, which is within this method's error, so it may not be stable at all."]}, "run_times": {"this_property": ["Our DFT code, r²SCAN single point (4 atoms, 108 k-points): 4 s on 4 vCPUs (AMD EPYC).", "Our DFT code, HSE06 single point with band energies (4 atoms, 108 k-points, bands at 1 k-point): 13 s on 16 vCPUs (AMD EPYC).", "Our DFT code, r²SCAN single point with band energies (4 atoms, 256 k-points, bands at 4 k-points): 3 s on 4 vCPUs (AMD EPYC).", "Our DFT code, r²SCAN DFPT Γ-point phonons, permittivity and Born charges with their ground state (4 atoms, 196 k-points, further k-points of its own for the field's response): 23 s on 4 vCPUs (AMD EPYC).", "pydefect, finite-size charge corrections, 37 runs: 1 to 3 s each on 4 vCPUs, summing to 67 s.", "Its runs, timed or not, include those on the perfect crystal, and the semilocal search for the defect's structures."]}}